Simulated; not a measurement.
{"formula": "Sr3UN4", "space_group": "P2/c", "property": "electric field gradients and quadrupole couplings", "method": {"name": "r²SCAN", "program": "dft", "known_error": "In our tests on 74 crystals, 83 quadrupole couplings of various elements lay typically 10% from the measured ones, and within 25% four times in five, though small ones can be far off."}, "notes": ["The gradients are for atoms at rest. Vzz is the tensor's principal value of largest size. A coupling is the size of eQVzz/h, for the isotope's tabulated quadrupole moment Q (Stone, IAEA, INDC(NDS)-0833, 2021). A site's number counts its element's sites in the structure's order. The gradients are calculated with harder PAW data than usual, which can change the gradients at elements other than U by about a tenth.", "Spin–orbit coupling is left out, which can move the gradients at and beside U. In our tests it moved some heavy elements' by next to nothing, and Bi's in Bi₂Se₃ by over half.", "The remaining notes are on the crystal's structure and ground state.", "In our tests against measurement, r²SCAN bound U₂N₃ too strongly, by 0.12 to 0.15 eV per atom, though it had UN's formation energy right.", "The gap in r²SCAN is typically 20 to 30% too narrow, by our tests.", "With spin–orbit coupling a gap in r²SCAN is usually too narrow, so it needn't be nearer the real one than the gap without."], "caution": "Some of these results are doubtful; see the notes after them.", "values": {"sites": {"Sr1": {"Vzz_1e21_V_per_m2": -13.7, "asymmetry": 0.7, "isotope": "87Sr", "quadrupole_coupling_size_MHz": 101, "highest_NQR_line_MHz": 16.2}, "Sr2": {"Vzz_1e21_V_per_m2": -15.2, "asymmetry": 0.14, "isotope": "87Sr", "quadrupole_coupling_size_MHz": 112, "highest_NQR_line_MHz": 18.7}, "Sr3": {"Vzz_1e21_V_per_m2": -10.1, "asymmetry": 0.51, "isotope": "87Sr", "quadrupole_coupling_size_MHz": 74.5, "highest_NQR_line_MHz": 12.2}, "U": {"Vzz_1e21_V_per_m2": -22.2, "asymmetry": 0.96, "Vzz_axis": "at 59° to its shortest bond (to N)"}, "N1": {"Vzz_1e21_V_per_m2": -0.84, "asymmetry": 0.35, "isotope": "14N", "quadrupole_coupling_size_MHz": 0.413, "highest_NQR_line_MHz": 0.346}, "N2": {"Vzz_1e21_V_per_m2": 0.95, "asymmetry": 0.98, "isotope": "14N", "quadrupole_coupling_size_MHz": 0.468, "highest_NQR_line_MHz": 0.466}}}, "structure": {"cell": {"a": 6.409, "b": 7.285, "c": 6.302, "beta": 110.48}, "sites": [["Sr", "2e", 0, 0.1211, 0.25], ["Sr", "2e", 0, 0.6276, 0.25], ["Sr", "2f", 0.5, 0.3771, 0.25], ["U", "2f", 0.5, 0.8782, 0.25], ["N", "4g", 0.277, 0.3302, 0.5495], ["N", "4g", 0.3073, 0.0939, 0.0037]], "relaxed_in": "r²SCAN", "starting_structure": "a calculated one from the Alexandria database"}, "ground_state": {"method": "r²SCAN", "program": "dft", "energy_above_hull_meV_per_atom": 0, "magnetic_order": "none"}, "notes_on_the_results": {"notes": ["Where the asymmetry is near 1, Vzz's sign and axis say little."]}, "run_times": {"this_property": ["r²SCAN single point with electric field gradients (16 atoms, 144 k-points, 800 eV cutoff): 40 s on 16 vCPUs (AMD EPYC)."]}}